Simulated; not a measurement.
{"formula": "Ca2MgSi2O7", "space_group": "P-42_1m", "property": "relaxed structure and ground state", "method": {"name": "PBE+D3", "program": "dft", "in_general": "The crystal is relaxed with density functional theory in a plane-wave PAW code, using PBE+D3, with spin. That is PBE, a GGA functional, with the D3(BJ) correction for dispersion forces. DFT starts from a learned potential's guess (PET-MAD or PET-OMat) where that lies near the starting structure, and from the starting structure too where the guess goes far. A few collinear magnetic orders are tried wherever a moment survives, and the relaxation keeps the starting symmetry unless such an order lowers it. All this is at 0 K, for perfectly ordered crystals, without zero-point energy, spin–orbit coupling or a Hubbard U."}, "structure": {"cell": {"a": 7.832, "c": 4.997}, "sites": [["Ca", "4e", 0.1684, 0.6684, 0.4962], ["Mg", "2a", 0, 0, 0], ["Si", "4e", 0.3585, 0.8585, 0.0693], ["O", "2c", 0, 0.5, 0.8123], ["O", "4e", 0.3575, 0.8575, 0.747], ["O", "8f", 0.0821, 0.1836, 0.7783]], "relaxed_in": "PBE+D3", "starting_structure": "a calculated one from the Materials Project", "before_relaxation": {"space_group": "P-42_1m", "cell": {"a": 7.908, "c": 5.053}, "sites": [["Ca", "4e", 0.1699, 0.6699, 0.4973], ["Mg", "2a", 0, 0, 0], ["Si", "4e", 0.3591, 0.8591, 0.0693], ["O", "2c", 0, 0.5, 0.8135], ["O", "4e", 0.3573, 0.8573, 0.7495], ["O", "8f", 0.082, 0.1848, 0.7809]]}}, "values": {"volume_Å3_per_atom": 12.77, "density_g_per_cm3": 2.95, "formation_energy_eV_per_atom": -3.037, "band_gap_eV": 4.61, "least_direct_gap_eV": 5.06, "magnetic_order": "none"}, "notes_on_the_results": {"notes": ["Relaxed Ca₂MgSi₂O₇: space group P-42_1m, 24 atoms in the primitive cell, 12.77 Å³ per atom, 2.95 g/cm³", "Neighbours: Ca has 8 O at 2.39 to 2.73 Å. Mg has 4 O at 1.93 Å [MgO₄ tetrahedron]. Si has 4 O (1 at 1.61, 2 at 1.63 and 1 at 1.68 Å) [SiO₄ tetrahedron, angles 102 to 118°]. O1 has 2 Si at 1.68 Å (139° apart) and 2 Ca at 2.44 Å. O2 has 1 Si at 1.61 Å and 3 Ca (1 at 2.44 and 2 at 2.73 Å). O3 has 1 Si at 1.63 Å, 1 Mg at 1.93 Å and 2 Ca at 2.39 and 2.68 Å. The shortest Ca–Si distance is 3.00 Å, Mg–Si 3.04 Å, Si–Si 3.14 Å, Ca–Ca 3.73 Å and Ca–Mg 3.82 Å.", "Formation energy: −3.037 eV per atom, from fcc Ca (space group Fm-3m), hcp Mg (space group P6_3/mmc), Si (space group Fd-3m) and O₂ molecules.", "Magnetism: no moments survive from a start with parallel spins.", "Band gap (PBE+D3): 4.61 eV, indirect, from Z to Γ. The least direct gap is 5.06 eV, at Γ."]}, "run_times": {"this_calculation": ["The learned potential PET-MAD, first guess at the structure, which DFT may not use (24 atoms): 12 s on 4 vCPUs (Intel Xeon).", "PBE+D3 single point, 2 runs (24 atoms): 20 s (128 k-points) and 24 s (45 k-points, spin-polarised) on 4 vCPUs.", "PBE+D3 relaxation (24 atoms, 45 k-points, 7 steps): 68 s on 4 vCPUs (Intel Xeon).", "PBE+D3 single point with band energies, 2 runs (24 atoms, 45 k-points): 18 s (bands at 13 k-points) and 41 s (bands at 38 k-points) on 4 vCPUs (Intel Xeon).", "s-dftd3, D3 dispersion energies at several volumes (24 atoms): 2 s on 4 vCPUs (AMD EPYC).", "Together these used 12 vCPU-minutes."]}}